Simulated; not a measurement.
{"series": "recombinative desorption, as the site's atoms change (reaction: CH₃* + H* → CH₄(g); crystal: Si; face: (001)-2×1; cover of the other sites: Cl; site: the two atoms of one dimer)", "what_changes": "the site's atoms", "about": "These values are gathered from the members' own records, and the series may have further members that aren't given here. A pair of members is compared in the methods that have both. The methods disagree on it if two put it in opposite orders, each by more than any stated margin, and it's otherwise too close to tell if one is within that margin. Signs are counted likewise. A percentage is null where the mean size is within the margin. Agreement between methods doesn't show that they're right.", "quantities": [{"quantity": "the barrier from the lowest earlier minimum on the surface to the saddle, in eV", "methods_and_checks": ["Plane-wave PAW DFT on slabs in VASP 6.6.1, with no zero-point terms. A learned potential proposed the structures, r²SCAN+rVV10 converged them, and any other method is a single point on those. This sort of step missed our check against measurements. Against 6 measured barriers to the desorption of H₂ from Si, Ge and diamond, and of HCl and HBr from Ge, with zero-point terms added and the lowest of our mechanisms for each, r²SCAN+rVV10 was off by 0.33 eV on average (15% of their mean size), and too high in 4. On the same structures the error was 0.34 eV (15%) in HSE06-D3(BJ), 0.43 eV (19%) in rev-vdW-DF2, 0.49 eV (21%) in RPBE. Of 8 differences over 0.3 eV between those cases, r²SCAN+rVV10 had the right sign in 8, and was off by 0.63 eV (39%) on average. Most of the references rest on desorption peaks with an assumed prefactor, and are uncertain by about 15%. The largest misses, on diamond, are each for one mechanism. These checks, and any counts of repeated searches, are from calculations in our DFT code, another code. On our DFT code's structures for 81 cases, VASP's barriers and energies differed from that code's by a mean 0.016 eV in r²SCAN+rVV10 (1.4% of their mean size), by 0.009 eV or less in HSE06-D3(BJ) and RPBE (under 1%), and by 0.031 eV in rev-vdW-DF2 (3%). In the 38 quickest of 64 cases that were repeated whole, r²SCAN+rVV10's values differed by a median 0.013 eV (1%). But three of those searches ended with another path or site, and had values up to fourfold, or 1.5 eV, apart. RPBE has no dispersion term, so can put a state that dispersion binds, as it does a large adsorbed molecule, far too high. The methods' agreement is therefore also counted without it. A value “on a cluster” is a hybrid's on the slab, corrected to the named method on a cluster that is cut from it, and so isn't independent of that hybrid's."], "members": [{"member": "at the two atoms of one dimer (Ge–CH₃ and Ge–H)", "r²SCAN+rVV10": 2.4, "HSE06-D3(BJ)": 2.46, "rev-vdW-DF2": 2.2, "RPBE": 2.24, "ωB97M-V on a cluster": 2.72}, {"member": "at the two atoms of one dimer (Si–CH₃ and Ge–H)", "note": "Its own record lists a doubt.", "r²SCAN+rVV10": 2.42, "HSE06-D3(BJ)": 2.44, "rev-vdW-DF2": 2.22, "RPBE": 2.26, "ωB97M-V on a cluster": 2.7}, {"member": "at the two atoms of one dimer (Si–CH₃ and Si–H)", "r²SCAN+rVV10": 2.84, "CCSD(T) on a cluster": 3.09, "HSE06-D3(BJ)": 2.81, "rev-vdW-DF2": 2.67, "RPBE": 2.7, "ωB97M-V on a cluster": 3.09}], "agreement": {"margin": 0.03, "all methods but RPBE and ωB97M-V on a cluster and CCSD(T) on a cluster": {"on_each_member's_sign": {"agree": 3, "disagree": 0}, "on_each_pair's_order": {"agree": 2, "disagree": 0, "too_close_to_tell": 1}}, "all methods": {"on_each_member's_sign": {"agree": 3, "disagree": 0}, "on_each_pair's_order": {"agree": 2, "disagree": 0, "too_close_to_tell": 1}}, "HSE06-D3(BJ) against r²SCAN+rVV10": {"on_each_member's_sign": {"agree": 3, "disagree": 0}, "on_each_pair's_order": {"agree": 2, "disagree": 0, "too_close_to_tell": 1}, "mean_difference": 0.0167, "mean_absolute_difference_as_percent_of_the_mean_size": 1.4, "mean_absolute_difference_in_changes_between_members_as_percent_of_their_mean_size": 20.5}, "rev-vdW-DF2 against r²SCAN+rVV10": {"on_each_member's_sign": {"agree": 3, "disagree": 0}, "on_each_pair's_order": {"agree": 2, "disagree": 0, "too_close_to_tell": 1}, "mean_difference": -0.19, "mean_absolute_difference_as_percent_of_the_mean_size": 7.4, "mean_absolute_difference_in_changes_between_members_as_percent_of_their_mean_size": 6.8}, "RPBE against r²SCAN+rVV10": {"on_each_member's_sign": {"agree": 3, "disagree": 0}, "on_each_pair's_order": {"agree": 2, "disagree": 0, "too_close_to_tell": 1}, "mean_difference": -0.153, "mean_absolute_difference_as_percent_of_the_mean_size": 6.0, "mean_absolute_difference_in_changes_between_members_as_percent_of_their_mean_size": 4.5}, "ωB97M-V on a cluster against r²SCAN+rVV10": {"on_each_member's_sign": {"agree": 3, "disagree": 0}, "on_each_pair's_order": {"agree": 2, "disagree": 0, "too_close_to_tell": 1}, "mean_difference": 0.283, "mean_absolute_difference_as_percent_of_the_mean_size": 11.1, "mean_absolute_difference_in_changes_between_members_as_percent_of_their_mean_size": 15.9}}}, {"quantity": "the largest rise on the whole way from the reactants to the products, any desorption included, in eV", "methods_and_checks": ["Plane-wave PAW DFT on slabs in VASP 6.6.1, with no zero-point terms. A learned potential proposed the structures, r²SCAN+rVV10 converged them, and any other method is a single point on those. This sort of step missed our check against measurements. Against 6 measured barriers to the desorption of H₂ from Si, Ge and diamond, and of HCl and HBr from Ge, with zero-point terms added and the lowest of our mechanisms for each, r²SCAN+rVV10 was off by 0.33 eV on average (15% of their mean size), and too high in 4. On the same structures the error was 0.34 eV (15%) in HSE06-D3(BJ), 0.43 eV (19%) in rev-vdW-DF2, 0.49 eV (21%) in RPBE. Of 8 differences over 0.3 eV between those cases, r²SCAN+rVV10 had the right sign in 8, and was off by 0.63 eV (39%) on average. Most of the references rest on desorption peaks with an assumed prefactor, and are uncertain by about 15%. The largest misses, on diamond, are each for one mechanism. These checks, and any counts of repeated searches, are from calculations in our DFT code, another code. On our DFT code's structures for 81 cases, VASP's barriers and energies differed from that code's by a mean 0.016 eV in r²SCAN+rVV10 (1.4% of their mean size), by 0.009 eV or less in HSE06-D3(BJ) and RPBE (under 1%), and by 0.031 eV in rev-vdW-DF2 (3%). In the 38 quickest of 64 cases that were repeated whole, r²SCAN+rVV10's values differed by a median 0.013 eV (1%). But three of those searches ended with another path or site, and had values up to fourfold, or 1.5 eV, apart. RPBE has no dispersion term, so can put a state that dispersion binds, as it does a large adsorbed molecule, far too high. The methods' agreement is therefore also counted without it. A value “on a cluster” is a hybrid's on the slab, corrected to the named method on a cluster that is cut from it, and so isn't independent of that hybrid's."], "members": [{"member": "at the two atoms of one dimer (Ge–CH₃ and Ge–H)", "r²SCAN+rVV10": 2.4, "HSE06-D3(BJ)": 2.46, "rev-vdW-DF2": 2.2, "RPBE": 2.24, "ωB97M-V on a cluster": 2.72}, {"member": "at the two atoms of one dimer (Si–CH₃ and Ge–H)", "note": "Its own record lists a doubt.", "r²SCAN+rVV10": 2.42, "HSE06-D3(BJ)": 2.44, "rev-vdW-DF2": 2.22, "RPBE": 2.26, "ωB97M-V on a cluster": 2.7}, {"member": "at the two atoms of one dimer (Si–CH₃ and Si–H)", "r²SCAN+rVV10": 2.84, "CCSD(T) on a cluster": 3.09, "HSE06-D3(BJ)": 2.81, "rev-vdW-DF2": 2.67, "RPBE": 2.7, "ωB97M-V on a cluster": 3.09}], "agreement": {"margin": 0.03, "all methods but RPBE and ωB97M-V on a cluster and CCSD(T) on a cluster": {"on_each_member's_sign": {"agree": 3, "disagree": 0}, "on_each_pair's_order": {"agree": 2, "disagree": 0, "too_close_to_tell": 1}}, "all methods": {"on_each_member's_sign": {"agree": 3, "disagree": 0}, "on_each_pair's_order": {"agree": 2, "disagree": 0, "too_close_to_tell": 1}}, "HSE06-D3(BJ) against r²SCAN+rVV10": {"on_each_member's_sign": {"agree": 3, "disagree": 0}, "on_each_pair's_order": {"agree": 2, "disagree": 0, "too_close_to_tell": 1}, "mean_difference": 0.0167, "mean_absolute_difference_as_percent_of_the_mean_size": 1.4, "mean_absolute_difference_in_changes_between_members_as_percent_of_their_mean_size": 20.5}, "rev-vdW-DF2 against r²SCAN+rVV10": {"on_each_member's_sign": {"agree": 3, "disagree": 0}, "on_each_pair's_order": {"agree": 2, "disagree": 0, "too_close_to_tell": 1}, "mean_difference": -0.19, "mean_absolute_difference_as_percent_of_the_mean_size": 7.4, "mean_absolute_difference_in_changes_between_members_as_percent_of_their_mean_size": 6.8}, "RPBE against r²SCAN+rVV10": {"on_each_member's_sign": {"agree": 3, "disagree": 0}, "on_each_pair's_order": {"agree": 2, "disagree": 0, "too_close_to_tell": 1}, "mean_difference": -0.153, "mean_absolute_difference_as_percent_of_the_mean_size": 6.0, "mean_absolute_difference_in_changes_between_members_as_percent_of_their_mean_size": 4.5}, "ωB97M-V on a cluster against r²SCAN+rVV10": {"on_each_member's_sign": {"agree": 3, "disagree": 0}, "on_each_pair's_order": {"agree": 2, "disagree": 0, "too_close_to_tell": 1}, "mean_difference": 0.283, "mean_absolute_difference_as_percent_of_the_mean_size": 11.1, "mean_absolute_difference_in_changes_between_members_as_percent_of_their_mean_size": 15.9}}}, {"quantity": "the reaction energy, in eV", "methods_and_checks": ["Plane-wave PAW DFT on slabs in VASP 6.6.1, with no zero-point terms. A learned potential proposed the structures, r²SCAN+rVV10 converged them, and any other method is a single point on those. This sort of step missed our check against measurements. Against 6 measured barriers to the desorption of H₂ from Si, Ge and diamond, and of HCl and HBr from Ge, with zero-point terms added and the lowest of our mechanisms for each, r²SCAN+rVV10 was off by 0.33 eV on average (15% of their mean size), and too high in 4. On the same structures the error was 0.34 eV (15%) in HSE06-D3(BJ), 0.43 eV (19%) in rev-vdW-DF2, 0.49 eV (21%) in RPBE. Of 8 differences over 0.3 eV between those cases, r²SCAN+rVV10 had the right sign in 8, and was off by 0.63 eV (39%) on average. Most of the references rest on desorption peaks with an assumed prefactor, and are uncertain by about 15%. The largest misses, on diamond, are each for one mechanism. These checks, and any counts of repeated searches, are from calculations in our DFT code, another code. On our DFT code's structures for 81 cases, VASP's barriers and energies differed from that code's by a mean 0.016 eV in r²SCAN+rVV10 (1.4% of their mean size), by 0.009 eV or less in HSE06-D3(BJ) and RPBE (under 1%), and by 0.031 eV in rev-vdW-DF2 (3%). In the 38 quickest of 64 cases that were repeated whole, r²SCAN+rVV10's values differed by a median 0.013 eV (1%). But three of those searches ended with another path or site, and had values up to fourfold, or 1.5 eV, apart. RPBE has no dispersion term, so can put a state that dispersion binds, as it does a large adsorbed molecule, far too high. The methods' agreement is therefore also counted without it. A value “on a cluster” is a hybrid's on the slab, corrected to the named method on a cluster that is cut from it, and so isn't independent of that hybrid's."], "members": [{"member": "at the two atoms of one dimer (Ge–CH₃ and Ge–H)", "r²SCAN+rVV10": 1.28, "HSE06-D3(BJ)": 1.3, "rev-vdW-DF2": 1.01, "RPBE": 0.55, "ωB97M-V on a cluster": 1.38}, {"member": "at the two atoms of one dimer (Si–CH₃ and Ge–H)", "note": "Its own record lists a doubt.", "r²SCAN+rVV10": 1.7, "HSE06-D3(BJ)": 1.69, "rev-vdW-DF2": 1.42, "RPBE": 0.97, "ωB97M-V on a cluster": 1.77}, {"member": "at the two atoms of one dimer (Si–CH₃ and Si–H)", "r²SCAN+rVV10": 2.15, "CCSD(T) on a cluster": 2.14, "HSE06-D3(BJ)": 2.12, "rev-vdW-DF2": 1.93, "RPBE": 1.49, "ωB97M-V on a cluster": 2.22}], "agreement": {"margin": 0.03, "all methods but RPBE and ωB97M-V on a cluster and CCSD(T) on a cluster": {"on_each_member's_sign": {"agree": 3, "disagree": 0}, "on_each_pair's_order": {"agree": 3, "disagree": 0}}, "all methods": {"on_each_member's_sign": {"agree": 3, "disagree": 0}, "on_each_pair's_order": {"agree": 3, "disagree": 0}}, "HSE06-D3(BJ) against r²SCAN+rVV10": {"on_each_member's_sign": {"agree": 3, "disagree": 0}, "on_each_pair's_order": {"agree": 3, "disagree": 0}, "mean_difference": -0.00667, "mean_absolute_difference_as_percent_of_the_mean_size": 1.2, "mean_absolute_difference_in_changes_between_members_as_percent_of_their_mean_size": 5.7}, "rev-vdW-DF2 against r²SCAN+rVV10": {"on_each_member's_sign": {"agree": 3, "disagree": 0}, "on_each_pair's_order": {"agree": 3, "disagree": 0}, "mean_difference": -0.257, "mean_absolute_difference_as_percent_of_the_mean_size": 15.0, "mean_absolute_difference_in_changes_between_members_as_percent_of_their_mean_size": 6.9}, "RPBE against r²SCAN+rVV10": {"on_each_member's_sign": {"agree": 3, "disagree": 0}, "on_each_pair's_order": {"agree": 3, "disagree": 0}, "mean_difference": -0.707, "mean_absolute_difference_as_percent_of_the_mean_size": 41.3, "mean_absolute_difference_in_changes_between_members_as_percent_of_their_mean_size": 8.0}, "ωB97M-V on a cluster against r²SCAN+rVV10": {"on_each_member's_sign": {"agree": 3, "disagree": 0}, "on_each_pair's_order": {"agree": 3, "disagree": 0}, "mean_difference": 0.08, "mean_absolute_difference_as_percent_of_the_mean_size": 4.7, "mean_absolute_difference_in_changes_between_members_as_percent_of_their_mean_size": 3.4}}}]}